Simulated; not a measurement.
{"formula": "NaCa2ScTe4", "space_group": "P2/m", "property": "Bader charges", "method": {"name": "r²SCAN+rVV10, with Bader's analysis of the density", "program": "our DFT code", "known_error": "In our tests on over 100 crystals, our DFT code's and VASP's mean charges of an element differed by 0.01 e in the median, and by about 0.3 e at most, in perchlorates, where our DFT code's match a calculation with all the electrons."}, "notes": ["A Bader charge is not an oxidation state: in a salt it's usually smaller, and in an alloy it also counts how the atoms share the space.", "Our own script averages the atoms' charges, and gives any maximum of the density on a bond between two like atoms of a non-metal or metalloid to those atoms.", "The values leave out spin–orbit coupling.", "The remaining notes are on the crystal's structure and ground state.", "Without spin–orbit coupling, a narrow gap in r²SCAN+rVV10 of a compound of Sb, Te, Hg or Tl can be too wide as well as too narrow.", "With spin–orbit coupling a gap in r²SCAN+rVV10 is usually too narrow, so it needn't be nearer the real one than the gap without."], "values": {"mean_charges_e": {"Na": 0.84, "Ca": 1.46, "Sc": 1.74, "Te": -1.38}, "mean_basin_volumes_Å3": {"Na": 9.2, "Ca": 14.7, "Sc": 12.4, "Te": 46.8}}, "structure": {"cell": {"a": 7.52, "b": 4.377, "c": 7.634, "beta": 108.64}, "sites": [["Na", "1a", 0, 0, 0], ["Ca", "1e", 0.5, 0.5, 0], ["Ca", "1g", 0.5, 0, 0.5], ["Sc", "1f", 0, 0.5, 0.5], ["Te", "2m", 0.2323, 0, 0.7346], ["Te", "2n", 0.2403, 0.5, 0.2613]], "relaxed_in": "r²SCAN+rVV10", "starting_structure": "a calculated one from the Alexandria database"}, "ground_state": {"method": "r²SCAN+rVV10", "program": "our DFT code", "energy_above_hull_meV_per_atom": 63, "magnetic_order": "none"}, "run_times": {"this_property": ["Our DFT code, r²SCAN+rVV10 single point with Bader charges (8 atoms, 168 k-points): 28 s on 4 vCPUs (Intel Xeon)."]}}